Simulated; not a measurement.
{"formula": "Co2AlSi2", "space_group": "P-3m1", "property": "lattice thermal conductivity", "of": {"temperature_K": 300}, "method": {"name": "the phonons' Boltzmann equation with three-phonon, four-phonon and isotope scattering but none by electrons, and wave-like tunnelling between branches, on forces from r²SCAN", "program": "The DFT code, phono3py 4.13 and FourPhonon 1.3, with our own scripts for the force constants", "known_error": "In our test on six metals, against the lattice's part in published calculations that have the electrons' scattering, three came within 15% and three were about 2 to 4 times too high, and four carbides and nitrides that we checked for their high values were 4 to 9 times too high."}, "notes": ["The crystal is taken as perfectly ordered, and any mixing of its elements on one kind of site, as in a solid solution, would usually lower the conductivity, and greatly if their masses differ widely.", "The conductivity is a mean over directions, for the perfect lattice as it is at 0 K, whether or not that survives to this temperature.", "The force constants were fitted to the forces in 114 randomly displaced supercells, without the long-range forces of Born charges, which need a gap.", "In r²SCAN the crystal has no gap, or one of under 0.1 eV. Heat that electrons carry, which is most of a good metal's, is left out, and so is their scattering of phonons. In our test, InAs, InSb and black phosphorus, whose calculated gaps are under 0.1 eV, came within 13% of their measured conductivities. Cu, TiC and θ-TaN came within 15% of the lattice's part in published calculations that have that scattering, but W was 4 times as high. Al was about 2 to 3.5 times as high as published even without it.", "The strongest bonds set the cubic forces' share, which says little of a loosely held atom.", "The carriers' medians are weighted by the heat that each mode carries, and that of the free path needn't be the product of the other two. These medians follow whichever modes still carry the heat, so more scattering can raise them.", "Branches are counted from the lowest at each wavevector.", "The phonons' mesh has 2,925 wavevectors, and a listed mode's share of the heat is that of all its equivalent wavevectors together. The modes nearest Γ also stand for the longer waves that the mesh misses, so their shares, and those of the lowest frequencies, depend on the mesh.", "Tunnelling between branches is in the conductivity, and is left out of the shares of the heat and of the medians. Tunnelling isn't calculated again for any figure in grains, with one isotope or without four-phonon scattering.", "The grains' walls are taken to scatter every phonon.", "The heat capacity and the diffusivity too are the vibrations' alone.", "The supercells' electrons are smeared by 0.2 eV, which weakens any anomaly that comes from the Fermi surface.", "Wavevectors q are in the reciprocal axes of the conventional cell.", "The remaining notes are on the crystal's structure and ground state.", "A real form can lie above another if it is made at high pressure or temperature. DFT can also misrank two forms, as r²SCAN puts rutile above anatase, and hcp Co above bcc.", "r²SCAN puts the magnetic metals Cr, Fe and Co too low in energy beside many of their compounds, so one that has been made can seem unstable, most of all where that element is among its competing phases."], "values": {"conductivity_W_per_m_K": 15, "conductivity_by_axis_W_per_m_K": {"a": 16, "b": 16, "c": 13}, "isotopically_pure_conductivity_W_per_m_K": 15, "conductivity_in_100_nm_grains_W_per_m_K": 9.8, "lattice_thermal_diffusivity_mm2_per_s": 5.1, "isochoric_heat_capacity_MJ_per_m3_K": 2.92, "heat_carriers": {"median_free_path_nm": 38, "median_speed_km_per_s": 4.2, "median_lifetime_ps": 8.0, "percent_of_heat_capacity_that_carries_half_the_heat": 1.6}, "frequency_below_which_heat_is_carried_cm-1": {"50%": 110, "90%": 227}, "percent_of_heat_by_frequency_cm-1": {"0 to 50": 10, "50 to 100": 31, "100 to 150": 26, "150 to 200": 17, "200 to 250": 11, "250 to 300": 5, "over 300": 1}, "percent_of_heat_by_branch": {"1": 23, "2": 27, "3": 33, "4": 4, "5": 5, "6": 1, "7 to 15": 6}, "modes_that_carry_the_most_heat": [{"branch": 3, "at": "q = (1/15, 0, 1/13)", "equivalent_wavevectors": 6, "frequency_cm-1": 66, "speed_km_per_s": 7.6, "lifetime_ps": 38, "percent_of_heat": 3.3}, {"branch": 3, "at": "q = (1/15, 0, 0)", "equivalent_wavevectors": 6, "frequency_cm-1": 52, "speed_km_per_s": 7.7, "lifetime_ps": 30, "percent_of_heat": 3.2}, {"branch": 3, "at": "q = (0, 1/15, 1/13)", "equivalent_wavevectors": 6, "frequency_cm-1": 67, "speed_km_per_s": 7.5, "lifetime_ps": 32, "percent_of_heat": 2.7}, {"branch": 3, "at": "q = (1/15, 1/15, 1/13)", "equivalent_wavevectors": 12, "frequency_cm-1": 96, "speed_km_per_s": 7.2, "lifetime_ps": 16, "percent_of_heat": 2.1}, {"branch": 1, "at": "q = (1/15, 0, 0)", "equivalent_wavevectors": 6, "frequency_cm-1": 26, "speed_km_per_s": 4.0, "lifetime_ps": 67, "percent_of_heat": 2.0}, {"branch": 2, "at": "q = (1/15, 0, 0)", "equivalent_wavevectors": 6, "frequency_cm-1": 31, "speed_km_per_s": 4.6, "lifetime_ps": 44, "percent_of_heat": 1.7}, {"branch": 3, "at": "q = (1/15, 1/15, 0)", "equivalent_wavevectors": 6, "frequency_cm-1": 88, "speed_km_per_s": 7.4, "lifetime_ps": 16, "percent_of_heat": 1.1}, {"branch": 3, "at": "q = (1/15, 0, 2/13)", "equivalent_wavevectors": 6, "frequency_cm-1": 104, "speed_km_per_s": 7.6, "lifetime_ps": 16, "percent_of_heat": 1.1}], "heat_capacity_weighted_anharmonic_linewidth_percent_of_frequency": 1.1, "cubic_forces_at_classical_thermal_displacements_percent_of_harmonic": 15, "four_phonon_percent_of_heat_carrying_phonons_scattering": 4, "tunnelling_percent_of_conductivity": 1}, "structure": {"cell": {"a": 3.894, "c": 4.583}, "sites": [["Co", "2d", "1/3", "2/3", 0.1618], ["Al", "1a", 0, 0, 0], ["Si", "2d", "1/3", "2/3", 0.6519]], "relaxed_in": "r²SCAN", "starting_structure": "a calculated one from the Materials Project"}, "ground_state": {"method": "r²SCAN", "program": "dft", "energy_above_hull_meV_per_atom": 31, "magnetic_order": "none"}, "notes_on_the_results": {"notes": ["The conductivity would be 5% higher without four-phonon scattering, and 1% lower in the relaxation-time approximation.", "Our own correction for the longest sound waves, which phono3py's mesh samples poorly, gives 8% of the conductivity.", "A separate calculation of its harmonic spectrum, by frozen waves, found no imaginary mode at its own wavevectors.", "The remaining notes are on the crystal's structure and ground state.", "The crystal lies 31 meV per atom above another structure of this formula, one from our own calculations in space group P3m1."]}, "run_times": {"this_property": ["Drawing of randomly displaced supercells: 1 s on 4 vCPUs (Intel Xeon).", "r²SCAN single point, 118 runs: from 9 s (20 atoms, 4×4×4 k-mesh) to 95 s (30 atoms, 5×5×5 k-mesh) on 16 vCPUs, summing to 56 min.", "phono3py and FourPhonon, phonon Boltzmann transport with three-phonon scattering and randomly sampled four-phonon processes, after a fit of force constants to given forces (5 atoms, 2,925 three-phonon q-points): 3.7 min on 16 vCPUs (AMD EPYC).", "Together these used 16 vCPU-hours."]}}